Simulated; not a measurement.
{"material": "amorphous Ge₁O₁.₇₁N₀.₁₉ on GaN", "family": "amorphous insulators on GaN and silicon carbide", "design": {"channel": "GaN", "host": "Ge", "guest": null, "share": 0.5, "nitrogen": 0.1}, "what": "one cell of amorphous Ge₁O₁.₇₁N₀.₁₉", "formula": "Ge40N8O68", "method": "Quenched from the melt with the learned potential PET-MAD, which also gave the vibrations, and relaxed with its cell in r²SCAN (our DFT code). The gap with vibrations is from one snapshot, so its difference from the gap at rest is noisy. A gap is at Γ. It passes over one filled level for every 20 anions, and up to as many empty ones that are spread over fewer than ten atoms. The optical permittivity is from r²SCAN in VASP.", "check_against_measurements": {"summary": "Barriers for holes were compared with 18 photoemission values from three groups, mostly of simple oxides on GaN. A change of insulator within one group's values was 0.63 eV off, against 1.03 eV for predicting no change, but among the metal oxides alone it was hardly better than predicting no change. Barriers for electrons failed the same check (1.6 eV off, no better than no change), and oxynitrides, the interface's own dipole and the other properties are unchecked.", "properties": {"barrier for holes": {"bar": "missed, with an error in a change of 0.63 eV, where 0.5 was allowed and predicting no change gives 1.03", "least_change_taken_as_resolved": "0.65 eV"}}, "failed": {"barrier for electrons": "an error in a change of 1.63 eV, against a bar of 0.50 and 1.60 for predicting no change"}}, "known_limit": "Against 12 measured cases on GaN and SiC, ten of this method's conduction edges were within about 0.8 eV, as often high as low. MgO's was about 3 eV too low, and that of an oxide of Al and Ti 1.5 eV too high. So a change in the barrier for electrons between insulators was no better than predicting none.", "caveats": ["By our own rule, a cell is partly crystallised if its cations' strongest Bragg peak is over half a perfect crystal's. Glassy ones have 0.15 to 0.4 of it, and some lie between.", "The hybrid's gaps of these glasses can miss those of real films by about 2 eV either way. Silica's is 9.9 eV against a measured 8.9 (Afanas'ev and Stesmans, 2000), and MgO's barriers on GaN are 2.3 eV for holes and 0.1 for electrons, against a measured 1.2 and 2.8 (Supardan and colleagues, 2019)."], "quench_ps": 14.7, "partly_crystallised": false, "density_g_cm3": 3.742, "optical_permittivity_zz": 2.805, "gap_ev": {"r2scan": 2.929, "hse06": 4.015, "dielectric_dependent_pbe0": 5.814, "dielectric_dependent_pbe0_with_vibrations": 5.659}, "cations": {"Ge": {"anions_around": 4.05, "median_bond_angstrom": 1.756}}, "largest_force_left_ev_angstrom": 0.041, "structure_from_learned_potential": {"lattice_angstrom": [[12.237, 0.0, 0.0], [0.0, 12.237, 0.0], [0.0, 0.0, 12.237]], "sites_fractional": [["N", 0.3595, 0.7876, 0.3459], ["O", 0.0393, 0.9904, 0.4813], ["O", 0.7739, 0.0647, 0.6147], ["O", 0.8159, 0.2028, 0.8083], ["Ge", 0.7252, 0.1109, 0.8664], ["Ge", 0.9953, 0.079, 0.3782], ["Ge", 0.9878, 0.3557, 0.6206], ["Ge", 0.1645, 0.5659, 0.0868], ["O", 0.4882, 0.1982, 0.2497], ["O", 0.127, 0.3731, 0.6374], ["O", 0.1635, 0.0879, 0.6574], ["Ge", 0.0575, 0.1384, 0.7433], ["O", 0.6961, 0.4591, 0.4485], ["O", 0.1411, 0.2571, 0.1267], ["Ge", 0.3256, 0.7544, 0.8604], ["Ge", 0.7951, 0.9057, 0.0017], ["Ge", 0.3657, 0.2128, 0.3235], ["O", 0.3104, 0.3425, 0.3145], ["O", 0.8908, 0.5817, 0.8946], ["Ge", 0.1462, 0.9717, 0.5773], ["O", 0.0072, 0.7333, 0.5078], ["Ge", 0.9922, 0.0252, 0.1038], ["O", 0.5771, 0.7076, 0.7308], ["Ge", 0.6025, 0.5967, 0.6429], ["O", 0.8914, 0.4698, 0.2762], ["O", 0.6135, 0.1391, 0.779], ["Ge", 0.6101, 0.0403, 0.0728], ["O", 0.9701, 0.6558, 0.2509], ["O", 0.4288, 0.7956, 0.9516], ["O", 0.2377, 0.6972, 0.532], ["O", 0.4576, 0.8143, 0.548], ["O", 0.9185, 0.4325, 0.7239], ["O", 0.4965, 0.8516, 0.1667], ["Ge", 0.1323, 0.1784, 0.2453], ["O", 0.3053, 0.3955, 0.758], ["O", 0.8509, 0.0735, 0.3883], ["N", 0.0424, 0.0572, 0.2373], ["O", 0.0842, 0.5295, 0.4245], ["O", 0.0621, 0.9092, 0.0537], ["Ge", 0.1905, 0.9157, 0.0018], ["Ge", 0.7562, 0.0204, 0.4806], ["Ge", 0.818, 0.1938, 0.6648], ["O", 0.4953, 0.0372, 0.6033], ["Ge", 0.3713, 0.1195, 0.9497], ["N", 0.123, 0.237, 0.84], ["O", 0.4267, 0.4222, 0.1284], ["O", 0.7993, 0.6864, 0.3641], ["N", 0.9643, 0.2089, 0.6424], ["Ge", 0.2868, 0.6834, 0.2692], ["O", 0.4661, 0.9842, 0.3636], ["Ge", 0.4899, 0.813, 0.689], ["Ge", 0.0216, 0.5288, 0.2924], ["Ge", 0.1202, 0.6655, 0.4516], ["O", 0.7204, 0.5177, 0.6597], ["O", 0.0627, 0.6422, 0.0216], ["O", 0.2856, 0.8956, 0.1051], ["O", 0.3225, 0.6148, 0.8375], ["O", 0.4509, 0.4409, 0.9125], ["Ge", 0.4919, 0.0718, 0.4701], ["Ge", 0.6939, 0.7506, 0.4294], ["O", 0.6078, 0.7928, 0.327], ["Ge", 0.1527, 0.1993, 0.9882], ["O", 0.1168, 0.8608, 0.6629], ["Ge", 0.0117, 0.7653, 0.6465], ["O", 0.7058, 0.2904, 0.2835], ["O", 0.3518, 0.5648, 0.3159], ["O", 0.2644, 0.1267, 0.2754], ["O", 0.7323, 0.2897, 0.6043], ["Ge", 0.4201, 0.8911, 0.0574], ["O", 0.0248, 0.1256, 0.0069], ["N", 0.3103, 0.2482, 0.9873], ["O", 0.1249, 0.4881, 0.2006], ["Ge", 0.6244, 0.1762, 0.2872], ["Ge", 0.7692, 0.4225, 0.5617], ["O", 0.9055, 0.4061, 0.5151], ["O", 0.6346, 0.1073, 0.4277], ["Ge", 0.3243, 0.8052, 0.4902], ["O", 0.4857, 0.5155, 0.6789], ["N", 0.8928, 0.8123, 0.938], ["O", 0.232, 0.0566, 0.9647], ["O", 0.407, 0.1838, 0.4581], ["Ge", 0.9825, 0.5377, 0.7972], ["Ge", 0.4833, 0.8525, 0.3073], ["Ge", 0.904, 0.9103, 0.8152], ["Ge", 0.9222, 0.6763, 0.9996], ["Ge", 0.1675, 0.3687, 0.7773], ["Ge", 0.3974, 0.4996, 0.7925], ["O", 0.1575, 0.7127, 0.3219], ["O", 0.2673, 0.9367, 0.5099], ["O", 0.5234, 0.415, 0.3324], ["O", 0.0359, 0.6448, 0.7171], ["Ge", 0.3547, 0.3909, 0.0095], ["O", 0.6551, 0.0644, 0.2069], ["O", 0.2334, 0.4677, 0.0076], ["Ge", 0.4017, 0.4429, 0.2665], ["O", 0.0665, 0.2084, 0.3751], ["N", 0.7823, 0.9766, 0.8687], ["O", 0.1007, 0.4748, 0.8465], ["O", 0.7284, 0.8822, 0.4909], ["O", 0.3915, 0.0961, 0.8088], ["Ge", 0.6647, 0.429, 0.3137], ["O", 0.2026, 0.8173, 0.8996], ["O", 0.5503, 0.917, 0.7667], ["O", 0.0034, 0.0154, 0.7986], ["O", 0.6959, 0.5349, 0.2264], ["Ge", 0.5098, 0.0511, 0.7441], ["O", 0.8946, 0.8321, 0.6954], ["O", 0.3539, 0.8104, 0.733], ["Ge", 0.8286, 0.606, 0.2398], ["O", 0.8218, 0.6635, 0.1006], ["O", 0.6193, 0.6659, 0.5179], ["O", 0.2666, 0.6628, 0.1284], ["O", 0.6764, 0.1429, 0.9972], ["O", 0.8559, 0.9868, 0.1057], ["O", 0.6593, 0.9071, 0.0461], ["N", 0.4661, 0.0324, 0.0281]]}, "structure_after_r2scan": {"lattice_angstrom": [[12.487, 0.078, 0.144], [0.078, 11.91, 0.061], [0.144, 0.061, 12.253]], "sites_fractional": [["N", 0.3593, 0.7888, 0.3449], ["O", 0.0372, 0.9921, 0.4845], ["O", 0.777, 0.0631, 0.6145], ["O", 0.8072, 0.211, 0.8051], ["Ge", 0.7184, 0.1164, 0.8644], ["Ge", 0.9947, 0.0806, 0.3786], ["Ge", 0.9871, 0.3641, 0.6239], ["Ge", 0.1637, 0.5679, 0.0888], ["O", 0.4865, 0.2007, 0.2472], ["O", 0.1243, 0.3791, 0.6371], ["O", 0.1623, 0.0929, 0.6538], ["Ge", 0.0573, 0.1402, 0.7429], ["O", 0.6925, 0.4596, 0.446], ["O", 0.1414, 0.2554, 0.123], ["Ge", 0.3271, 0.7517, 0.8588], ["Ge", 0.7975, 0.909, 0.0055], ["Ge", 0.3634, 0.2082, 0.3212], ["O", 0.3126, 0.3432, 0.3133], ["O", 0.8954, 0.5757, 0.9101], ["Ge", 0.1451, 0.9746, 0.5749], ["O", 0.0091, 0.7241, 0.5159], ["Ge", 0.9942, 0.0198, 0.1071], ["O", 0.5605, 0.6959, 0.7334], ["Ge", 0.5984, 0.5894, 0.642], ["O", 0.8948, 0.47, 0.281], ["O", 0.6109, 0.1413, 0.7755], ["Ge", 0.6056, 0.0385, 0.0711], ["O", 0.974, 0.6598, 0.2575], ["O", 0.4268, 0.7846, 0.9525], ["O", 0.2385, 0.6917, 0.5325], ["O", 0.451, 0.8098, 0.5468], ["O", 0.9214, 0.439, 0.7309], ["O", 0.496, 0.838, 0.1645], ["Ge", 0.1336, 0.1763, 0.2433], ["O", 0.3046, 0.3892, 0.75], ["O", 0.8523, 0.0779, 0.3893], ["N", 0.043, 0.055, 0.2387], ["O", 0.0894, 0.5246, 0.4235], ["O", 0.0666, 0.8984, 0.0642], ["Ge", 0.1927, 0.908, 0.0095], ["Ge", 0.7551, 0.026, 0.4799], ["Ge", 0.8213, 0.1946, 0.6632], ["O", 0.4946, 0.0382, 0.6024], ["Ge", 0.3712, 0.1148, 0.9499], ["N", 0.1249, 0.2345, 0.8389], ["O", 0.4271, 0.4211, 0.1244], ["O", 0.8016, 0.6893, 0.3705], ["N", 0.9647, 0.2132, 0.645], ["Ge", 0.2815, 0.6908, 0.2676], ["O", 0.4741, 0.9819, 0.3611], ["Ge", 0.486, 0.8112, 0.6861], ["Ge", 0.0228, 0.527, 0.2959], ["Ge", 0.1232, 0.6626, 0.4545], ["O", 0.7194, 0.5165, 0.6577], ["O", 0.065, 0.6453, 0.0224], ["O", 0.2882, 0.8932, 0.1102], ["O", 0.3236, 0.6125, 0.8209], ["O", 0.4476, 0.4353, 0.9066], ["Ge", 0.4937, 0.0702, 0.4685], ["Ge", 0.6911, 0.7516, 0.4296], ["O", 0.607, 0.7827, 0.3241], ["Ge", 0.1546, 0.195, 0.9855], ["O", 0.118, 0.8608, 0.6618], ["Ge", 0.013, 0.7671, 0.6511], ["O", 0.6998, 0.2941, 0.2768], ["O", 0.3407, 0.5652, 0.3112], ["O", 0.2639, 0.1231, 0.2725], ["O", 0.7391, 0.2874, 0.5928], ["Ge", 0.4198, 0.882, 0.0581], ["O", 0.0307, 0.1186, 0.0064], ["N", 0.3085, 0.2464, 0.9846], ["O", 0.123, 0.4854, 0.2005], ["Ge", 0.6199, 0.178, 0.2833], ["Ge", 0.7704, 0.4257, 0.5548], ["O", 0.908, 0.4191, 0.5186], ["O", 0.6336, 0.1117, 0.4258], ["Ge", 0.3217, 0.8039, 0.4892], ["O", 0.4888, 0.4985, 0.6722], ["N", 0.8962, 0.8165, 0.9388], ["O", 0.2345, 0.0505, 0.9657], ["O", 0.4044, 0.1808, 0.455], ["Ge", 0.9864, 0.5381, 0.8085], ["Ge", 0.4851, 0.8458, 0.3057], ["Ge", 0.9012, 0.9136, 0.8152], ["Ge", 0.9275, 0.6806, 0.0047], ["Ge", 0.169, 0.3679, 0.7742], ["Ge", 0.3974, 0.4909, 0.7846], ["O", 0.157, 0.724, 0.3282], ["O", 0.2646, 0.9392, 0.5057], ["O", 0.5225, 0.4301, 0.3274], ["O", 0.0382, 0.6537, 0.7359], ["Ge", 0.3541, 0.3899, 0.0087], ["O", 0.6511, 0.0632, 0.2036], ["O", 0.2374, 0.473, 0.0075], ["Ge", 0.4015, 0.4451, 0.2625], ["O", 0.0671, 0.2116, 0.372], ["N", 0.7825, 0.9819, 0.8725], ["O", 0.1046, 0.4733, 0.8507], ["O", 0.7164, 0.8875, 0.4878], ["O", 0.3939, 0.0907, 0.8095], ["Ge", 0.6617, 0.4359, 0.3106], ["O", 0.2053, 0.8102, 0.9055], ["O", 0.557, 0.9118, 0.7583], ["O", 0.0015, 0.0166, 0.7981], ["O", 0.7042, 0.5435, 0.2269], ["Ge", 0.5122, 0.0497, 0.7426], ["O", 0.8952, 0.838, 0.6933], ["O", 0.3549, 0.8253, 0.7384], ["Ge", 0.8345, 0.6113, 0.2457], ["O", 0.8304, 0.6771, 0.1098], ["O", 0.6174, 0.6699, 0.5225], ["O", 0.2589, 0.6699, 0.1285], ["O", 0.6647, 0.1478, 0.9942], ["O", 0.8589, 0.9881, 0.1083], ["O", 0.6635, 0.9043, 0.0498], ["N", 0.466, 0.0258, 0.027]]}, "run_times": ["r²SCAN and HSE06 on the channel's crystal in our DFT code (4 atoms): 11 s on 16 vCPUs (Intel Xeon).", "melt, quench and vibrations of the glass with PET-MAD, 6 runs (116 atoms): 1,190 to 2,680 s each on 4 vCPUs (AMD EPYC, Intel Xeon).", "r²SCAN relaxation of the glass in our DFT code, 6 runs (116 atoms): 173 to 667 s each on 16 vCPUs (AMD EPYC).", "levels of the glass in our DFT code, once with HSE06 and twice with dielectric-dependent PBE0, 6 runs (116 atoms): 464 to 934 s each on 16 vCPUs (AMD EPYC).", "melt and quench of the insulator on the channel with PET-MAD, 10 runs (299 atoms): 878 to 6,453 s each on 16 vCPUs (AMD EPYC, Intel Xeon).", "r²SCAN relaxation of the stack in our DFT code, 10 runs (389 atoms): 375 to 1,985 s each on 16 vCPUs (AMD EPYC, Intel Xeon)."]}